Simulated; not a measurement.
{"formula": "Sr2MgMoO6", "space_group": "I4/m", "property": "point defect", "of": {"defect": "Li on Mg's site"}, "method": {"name": "r²SCAN supercell at one k-point, searched from several starting structures in PBEsol, relaxed in VASP, given its energies by single points in our DFT code, corrected for its size, and set against HSE06's band edges", "program": "VASP 6.6.1 for the supercells' structures, with our DFT code for their energies, our DFT code for the band edges and the permittivity, and pydefect 0.10.1 for the correction", "known_error": "Twenty-four acceptors' levels were 0.26 eV from measured ones on average, and mostly too deep; formation energies were 0.5 eV off for Schottky and Frenkel pairs, nearly all in halides, and a like calculation of neutral oxygen vacancies was 0.8 eV off. All those tests but the oxygen vacancies' had VASP's energies for the supercells, and not our DFT code's. The cells weren't relaxed again in our DFT code, which would usually change the energies only slightly."}, "notes": ["Charges from +3 to −1 were calculated, in a supercell of 60 atoms whose images lie 9.6 Å apart. There, at one mean-value k-point, away from Γ, VASP relaxed 16 defect structures with PBEsol, and then, with r²SCAN, the best at each charge that the defect held. A relaxation stops, often at its first step in the second functional, once it is predicted to gain under 4 meV more in the first or 8 meV in the second, and that gain is counted. One that runs out of steps may have up to 50 meV left. The size correction (after Kumagai and Oba) uses a static permittivity of 21 to 25 by axis.", "Only the nearest neighbours are listed, so longer bonds may be left out. In such a compound of Mo, HSE06's gap may be too wide as well as too narrow, and the levels' depths err with it. The edges' error also passes into the formation energies of charged states, and of those with a shallow or localised carrier.", "The remaining notes are on the crystal's structure and ground state.", "A measured crystal that otherwise matches it is reported with a distortion to a lower symmetry, which the calculated one lacks.", "The gap in r²SCAN is typically 20 to 30% too narrow, by our tests."], "caution": "Some of these results are doubtful; see the notes after them.", "structure": {"cell": {"a": 5.559, "c": 7.96}, "sites": [["Sr", "4d", 0, 0.5, 0.25], ["Mg", "2a", 0, 0, 0], ["Mo", "2b", 0, 0, 0.5], ["O", "4e", 0, 0, 0.259], ["O", "8h", 0.2239, 0.2946, 0]], "relaxed_in": "r²SCAN", "starting_structure": "a calculated one from the Materials Project"}, "values": {"host_band_gap_eV": 3.54, "stable_charges": null, "transition_levels": [{"charges": "+2/-1", "above_valence_band_eV": null, "below_conduction_band_eV": null}], "formation_energy_with_fermi_level_at_valence_band_top_eV": {"+2": null, "+1": 0.28, "-1": 1.96}, "formation_energy_with_fermi_level_in_mid_gap_eV": 0.19, "growth_for_these_energies": {"favours_the_defect": "most", "chemical_potentials_from_elements_at_0_K_eV": {"Li": -2.52, "Mg": -5.2}, "in_equilibrium_with": ["O₂ gas at 1000 K and 1 bar", "solid Sr₃MoO₆ (structure by analogy)", "solid SrMoO₄ from the Materials Project", "solid Li₄MoO₅"]}, "unpaired_electrons": {"+2": null, "-1": 0}}, "ground_state": {"method": "r²SCAN", "program": "our DFT code", "energy_above_hull_meV_per_atom": 0, "magnetic_order": "none"}, "notes_on_the_results": {"notes": ["Aligned by the mean electrostatic potential, HSE06's valence-band top lies 0.73 eV below r²SCAN's, and its conduction-band bottom 0.24 eV above r²SCAN's, whose gap is 2.57 eV with the supercell's settings. Unless it is said below, a deep level stays put while those edges move, so its depth changes by that edge's shift.", "The formation energies and levels are from single points in our DFT code with r²SCAN, at the same k-point, on the structures that VASP relaxed: the perfect cell's and the defect's at charges of +3, +2, +1 and −1, and also as the trapped hole distorts it. The elements' energies are our DFT code's too, as the chemical potentials are. The structures, the spins, the orbitals that decide which states count and the relaxation that follows a capture are VASP's. So are r²SCAN's own gap and band edges above.", "At a charge of −1, it has 6 O at 2.07 to 2.11 Å, where Mg had 6 O at 2.06 Å. At a charge of +2, with one unpaired electron and 83% of the atoms' spin on two O, it has 6 O at 1.87 to 2.16 Å, where Mg had 6 O at 2.06 Å, and lies 0.3 Å off the site, and one O atom has moved 1.5 Å off its site, and two O have formed a bond of 1.36 Å.", "The following capture's numbers are only for information, and aren't settled, since one of its two states is never stable. At a charge of 0 the defect can capture an electron from the conduction-band bottom, which frees 2.84 eV. The atoms then move, by 3.4 amu^½ Å in mass-weighted distance, and give 1.34 eV to phonons, so the emission peaks at 1.50 eV. Of that relaxation, 0.33 eV is the correction for the cell's size, mostly for the ions' polarisation beyond it. The motion and its forces are only those within the cell. By the forces that set off that motion, the phonons' mean energy is 52 meV, and so the Huang–Rhys factor is 26. That makes the band 0.62 eV wide at half its height in the cold, and 0.71 eV at 300 K. The two states' parabolas cross 0.42 eV up, which is the classical barrier to capture without light. Any error in HSE06's gap passes into these energies. This capture is at the level (0/−1), 0.70 eV above the valence-band top and 2.84 eV below the conduction-band bottom. That isn't among the levels above, since the state at a charge of 0 misses being stable by 0.18 eV where it comes nearest. In that state the hole traps itself. It is shared by two O, which close from 2.70 to 2.37 Å and hold 58% and 29% of its orbital.", "Where this defect's charge is +2 or +1, an atom has left its site, or a carrier lies some way off, so the defect has no clear centre. The size correction's point charge is then put at whichever of several places, among the defect's parts, makes the correction largest. One point charge describes so extended a defect only roughly, so those energies and their levels are less sure.", "With the Fermi level at the valence-band top, the formation energy is 1.26 eV at a charge of 0. By these runs that charge is never stable.", "O₂ is taken as no richer than at 1000 K and 1 bar, and all else is at 0 K. With the Fermi level near enough to the valence-band top, or less than 1.59 eV below the conduction-band bottom, its energy is below zero, so it would form until it had pushed the Fermi level back.", "With two or more holes, this defect may have a lower structure than the search found, since two O atoms can then bond, and not every pair was tried. So the values that this is likeliest to change aren't given, and the others are for the structures that were found.", "At one or more charges, the potentials at the distant atoms, on which the correction for the supercell's size is aligned, disagree among themselves. So that correction is unusually uncertain there, and the values that it's likeliest to spoil aren't given."]}, "run_times": {"this_property": ["Our DFT code, r²SCAN single point, 7 runs: from 7 s (10 atoms, 4×4×4 k-mesh) to 85 s (60 atoms, 1 k-point, spin-polarised, charged cell) on 4 vCPUs, summing to 4.3 min.", "Our DFT code, HSE06 single point with band energies (10 atoms, 4×4×4 k-mesh, bands at 3 k-points): 27 s on 16 vCPUs (AMD EPYC).", "Our DFT code, r²SCAN single point with band energies, 2 runs (10 atoms, 6×6×6 k-mesh): 8 s (bands at 4 k-points) and 20 s (bands at 16 k-points) on 4 vCPUs.", "Our DFT code, r²SCAN DFPT Γ-point phonons, permittivity and Born charges with their ground state (10 atoms, 5×5×5 k-mesh, further k-points of its own for the field's response): 13 s on 16 vCPUs (AMD EPYC).", "pydefect, finite-size charge corrections, 24 runs: 2 to 4 s each on 4 vCPUs, summing to 63 s.", "Its runs, timed or not, include those on the perfect crystal, and any on an element, but not those behind its hull of competing phases."]}}